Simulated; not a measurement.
{"material": "amorphous SiO₂/largely crystalline HfO₂ with an oxide layer of Pr", "family": "dipole layers between amorphous silica and largely crystalline hafnia", "design": {"dopant": "Pr", "codopant": null, "share": 50}, "added_cations_1e14_per_cm2": {"Pr": 7.26}, "method": "Learned potentials made this structure. NEP89 quenched the two films, and PET-MAD relaxed them, and then, with every mass set to 25 u, melted the middle of the stack at 5000 K, held it at 3200 K for 4.5 ps, cooled it to 1400 K in 9 ps and then to 100 K, and relaxed it. r²SCAN in our DFT code at 500 eV (PAW, Γ point, dipole correction) then relaxed it for up to 12 steps, towards 0.12 eV/Å. Atoms tagged 0 stayed where the potentials put them, and those tagged 2 moved as one body. The undoped stacks' and crystalline oxides' values were calculated beforehand in our DFT code, with the same PAW files. A threshold shift is the vacuum step of a blank, which is the same stack with a layer of HfO₂, less this stack's. The learned potential is poor for open 4f shells, so it melted La in place of Pr, and only the DFT relaxation tells the two apart. There Pr is trivalent, with its 4f electrons held in the core, so their levels are left out of the gap.", "check_against_measurements": "This method missed its check: for six elements, differences between mean shifts were 0.32 V off, where 0.25 was allowed and predicting no change gives 0.44. That supports a large change's direction, and not its size. The other quantities are unchecked. No measured shift was compared for Pr.", "limits": "There is no silicon channel, gate metal or fixed charge, and the layer was put at the interface by hand. The potentials have no explicit long-range electrostatics. PET-MAD's energies favour large dipoles more than r²SCAN's do, so it probably exaggerates differences between layers. The slab's free faces can set its gap. The melt's height is fixed by an assumed volume for each oxide, which the added thickness mostly repeats.", "note": "This is one small glass. Its step scatters from glass to glass by 0.6 to 1.2 V, depending on the layer, so only the mean of many is a prediction. A state's shares are as our DFT code divides it among the atoms, and another division would give other shares.", "caution": "Some of these results are doubtful; see the notes after them.", "zero_of_the_shifts": "The blank only adds HfO₂ to HfO₂, which should shift nothing, yet its vacuum step lies 0.26 ± 0.05 V from that of the stack with no layer, for an unknown cause. So the zero of these shifts is unsure by about that much, and those from the blank were mostly more negative than the measured ones.", "threshold_shift_of_all_cells_V": {"mean": -0.682, "standard_error": 0.071, "cells": 128, "mean_from_the_stack_with_no_layer": -0.417}, "r2SCAN": {"vacuum_step_hafnia_less_silica_eV": 0.109, "slab_gap_eV": 4.02, "highest_filled_state_shares": {"Si": 0.0, "O": 0.94, "Hf": 0.05, "Pr": 0.0}, "lowest_empty_state_shares": {"Si": 0.01, "O": 0.37, "Hf": 0.17, "Pr": 0.45}, "threshold_shift_V": -0.506, "largest_force_left_eV_per_angstrom": 0.075, "dopants": {"Pr": {"effective_coordination_number": 5.9, "oxygen_bond_angstrom": 2.435, "share_of_its_oxygens_on_Si": 0.63, "share_of_its_oxygens_on_Hf": 0.45}}, "Si_O_Si_bridges": 38, "oxygens_on_one_Si": 20, "O_O_bonds": 0}, "structure_from_the_learned_potentials": {"cell_angstrom": [10.5, 10.5, 30.0], "elements": "Si O O Si Si Si Si O O Si Si O Si O O O O O O Si O O Si O O O O Si O Si O Si O O O O O O Si O O O Si O Si O Si Si O Si O Si Si O O Si O O O O O O O Si O Si O O O O O O O O O O Hf O O O O O O Hf Hf O Hf Hf Hf Hf O Hf O O Hf Hf Hf O O O O O O Hf Hf O O O O O O O Hf O O Hf O O O O O Hf O Hf O O O O O O O Hf O Hf O Hf Hf O O O Hf O Hf Hf Pr Pr O Pr Pr O O O O O Pr O O O Pr Pr O O Pr O", "tags": "11100111110010101000110110011010100010101011100001110010100110110111010111121121121111111211121121112122112111212211122121112212122112112111221111111111111111111111", "positions_angstrom": [[0.319, 7.562, 14.663], [8.742, 3.8, 10.081], [5.084, 9.689, 11.983], [3.596, 3.694, 6.392], [5.059, 10.08, 8.212], [1.077, 3.704, 12.883], [1.619, 8.756, 12.484], [1.217, 7.38, 13.272], [5.019, 7.029, 16.148], [3.846, 9.71, 11.035], [6.963, 6.134, 7.979], [6.933, 4.547, 8.27], [9.526, 9.792, 10.81], [4.485, 0.013, 5.001], [7.102, 2.52, 12.863], [4.47, 0.942, 7.515], [8.689, 0.101, 11.927], [0.477, 1.61, 7.659], [4.698, 9.013, 7.064], [1.615, 8.083, 6.85], [5.929, 4.682, 12.117], [10.207, 5.822, 9.163], [4.222, 6.594, 6.345], [2.896, 0.483, 11.133], [0.11, 4.381, 11.71], [10.227, 4.294, 7.001], [6.672, 10.283, 8.378], [5.844, 7.318, 14.694], [4.582, 2.234, 12.316], [5.058, 1.201, 5.998], [1.738, 2.31, 12.317], [3.952, 9.093, 5.6], [10.02, 0.094, 9.502], [4.401, 7.62, 5.064], [2.312, 8.982, 5.641], [0.42, 6.954, 6.778], [2.465, 2.012, 15.491], [8.428, 6.353, 7.277], [3.033, 4.055, 9.227], [5.656, 6.439, 7.087], [0.367, 9.351, 11.661], [4.059, 3.789, 7.939], [3.144, 2.015, 11.542], [3.348, 2.816, 10.2], [7.438, 3.338, 9.233], [4.502, 2.638, 5.548], [7.608, 0.792, 7.479], [0.862, 3.185, 7.476], [8.03, 2.126, 8.351], [7.831, 7.306, 10.774], [1.944, 9.869, 13.616], [9.726, 5.006, 10.485], [9.959, 5.845, 7.517], [2.048, 3.235, 6.376], [8.794, 8.474, 10.242], [10.395, 0.1, 7.912], [6.896, 6.856, 9.455], [1.39, 3.783, 8.902], [3.802, 5.15, 5.743], [4.33, 9.495, 9.51], [6.441, 8.785, 14.967], [8.996, 0.065, 7.05], [1.452, 7.537, 15.905], [5.954, 3.096, 11.873], [0.916, 9.347, 7.651], [7.909, 1.991, 16.263], [6.311, 2.815, 10.283], [6.982, 6.152, 14.701], [6.688, 1.162, 6.163], [6.824, 7.61, 11.934], [2.917, 7.122, 7.259], [8.795, 6.072, 11.318], [3.754, 0.134, 20.909], [1.544, 3.846, 20.366], [6.801, 2.076, 20.478], [6.822, 0.394, 24.999], [4.39, 2.303, 15.997], [1.213, 8.199, 20.791], [8.752, 6.17, 23.359], [6.223, 0.252, 18.898], [8.855, 1.527, 17.546], [10.016, 4.13, 22.617], [9.352, 5.577, 20.158], [5.634, 2.261, 18.849], [2.595, 4.295, 18.645], [8.68, 6.02, 17.687], [9.847, 10.166, 17.972], [5.049, 7.012, 20.35], [0.255, 2.497, 21.623], [5.35, 5.97, 23.868], [9.209, 7.735, 21.202], [5.636, 2.477, 22.103], [4.852, 4.035, 15.196], [3.662, 9.561, 23.827], [7.393, 0.055, 20.408], [10.379, 6.089, 22.003], [7.689, 7.748, 22.652], [4.232, 2.692, 20.458], [6.349, 1.983, 16.8], [10.375, 7.965, 18.191], [6.734, 4.971, 24.842], [4.36, 3.636, 17.797], [0.454, 7.671, 23.122], [5.582, 10.012, 23.808], [1.913, 8.008, 19.06], [6.878, 8.607, 20.775], [7.496, 2.836, 22.909], [6.231, 6.313, 21.992], [6.97, 3.844, 18.687], [3.841, 5.361, 20.068], [2.074, 2.633, 22.743], [9.397, 10.181, 20.009], [2.826, 0.705, 22.571], [6.148, 8.04, 23.979], [3.884, 7.745, 21.702], [8.463, 7.405, 19.204], [1.786, 2.386, 18.223], [6.468, 0.426, 22.191], [4.708, 4.257, 22.845], [6.5, 6.957, 18.778], [3.596, 6.701, 24.37], [2.964, 4.262, 21.765], [10.217, 4.052, 17.542], [0.12, 6.039, 17.055], [8.631, 9.427, 23.27], [9.975, 0.962, 22.714], [8.141, 9.088, 17.935], [8.987, 2.557, 24.948], [9.469, 2.528, 20.153], [1.923, 5.796, 22.336], [4.542, 1.447, 23.395], [8.908, 3.982, 19.051], [4.044, 0.992, 17.81], [8.264, 1.086, 23.829], [1.63, 6.092, 18.512], [10.366, 9.427, 21.956], [8.388, 4.213, 24.043], [4.66, 0.486, 15.137], [1.338, 0.939, 20.848], [3.94, 8.156, 18.876], [2.546, 7.829, 23.126], [1.541, 9.76, 22.875], [2.71, 0.822, 19.381], [0.834, 2.66, 16.462], [8.211, 4.561, 13.626], [4.773, 6.563, 11.338], [8.109, 3.537, 15.775], [6.459, 0.119, 13.451], [10.153, 0.544, 13.734], [10.062, 6.159, 15.041], [2.274, 4.69, 13.173], [8.181, 0.962, 15.043], [4.636, 7.106, 13.634], [1.884, 4.533, 16.572], [3.164, 5.705, 14.919], [2.851, 8.436, 11.446], [3.37, 5.431, 9.933], [1.576, 9.94, 18.372], [2.565, 10.091, 15.807], [6.388, 5.145, 16.863], [0.4, 0.593, 16.288], [0.112, 3.182, 14.131], [5.825, 9.062, 17.358], [9.965, 8.896, 14.603]]}, "structure_after_r2SCAN": {"cell_angstrom": [10.5, 10.5, 30.0], "elements": "Si O O Si Si Si Si O O Si Si O Si O O O O O O Si O O Si O O O O Si O Si O Si O O O O O O Si O O O Si O Si O Si Si O Si O Si Si O O Si O O O O O O O Si O Si O O O O O O O O O O Hf O O O O O O Hf Hf O Hf Hf Hf Hf O Hf O O Hf Hf Hf O O O O O O Hf Hf O O O O O O O Hf O O Hf O O O O O Hf O Hf O O O O O O O Hf O Hf O Hf Hf O O O Hf O Hf Hf Pr Pr O Pr Pr O O O O O Pr O O O Pr Pr O O Pr O", "tags": "11100111110010101000110110011010100010101011100001110010100110110111010111121121121111111211121121112122112111212211122121112212122112112111221111111111111111111111", "positions_angstrom": [[0.388, 7.829, 14.602], [8.77, 3.826, 10.05], [5.08, 9.929, 11.959], [3.596, 3.694, 6.392], [5.059, 10.08, 8.212], [1.138, 3.872, 12.857], [1.642, 8.997, 12.445], [1.255, 7.609, 13.201], [5.042, 7.336, 15.972], [3.868, 9.924, 10.993], [6.963, 6.134, 7.979], [6.933, 4.547, 8.27], [9.487, 9.909, 10.821], [4.485, 0.013, 5.001], [7.114, 2.873, 12.841], [4.47, 0.942, 7.515], [8.632, 0.252, 11.895], [0.477, 1.61, 7.659], [4.698, 9.013, 7.064], [1.615, 8.083, 6.85], [5.786, 4.897, 11.884], [10.222, 5.861, 9.155], [4.222, 6.594, 6.345], [2.988, 0.754, 10.905], [0.085, 4.48, 11.72], [10.227, 4.294, 7.001], [6.672, 10.283, 8.378], [5.865, 7.597, 14.509], [4.635, 2.361, 12.344], [5.058, 1.201, 5.998], [1.768, 2.432, 12.336], [3.952, 9.093, 5.6], [9.993, 0.15, 9.485], [4.401, 7.62, 5.064], [2.312, 8.982, 5.641], [0.42, 6.954, 6.778], [2.554, 2.326, 15.384], [8.428, 6.353, 7.277], [3.017, 4.238, 9.184], [5.656, 6.439, 7.087], [0.356, 9.597, 11.679], [4.059, 3.789, 7.939], [3.192, 2.217, 11.55], [3.412, 3.259, 10.391], [7.452, 3.345, 9.231], [4.502, 2.638, 5.548], [7.608, 0.792, 7.479], [0.862, 3.185, 7.476], [8.03, 2.126, 8.351], [7.813, 7.384, 10.741], [2.006, 10.125, 13.537], [9.713, 5.055, 10.466], [9.959, 5.845, 7.517], [2.048, 3.235, 6.376], [8.835, 8.534, 10.287], [10.395, 0.1, 7.912], [6.904, 6.925, 9.411], [1.39, 3.783, 8.902], [3.802, 5.15, 5.743], [4.358, 9.487, 9.512], [6.47, 9.067, 14.765], [8.996, 0.065, 7.05], [1.555, 7.822, 15.801], [5.933, 3.315, 11.821], [0.916, 9.347, 7.651], [7.986, 2.315, 16.131], [6.328, 2.841, 10.284], [7.018, 6.441, 14.548], [6.688, 1.162, 6.163], [6.782, 7.735, 11.853], [2.917, 7.122, 7.259], [8.747, 6.115, 11.274], [3.895, 0.542, 20.709], [1.662, 4.196, 20.205], [6.924, 2.43, 20.296], [6.962, 0.773, 24.809], [4.477, 2.636, 15.852], [1.383, 8.617, 20.584], [8.892, 6.549, 23.169], [6.352, 0.594, 18.72], [8.967, 1.858, 17.383], [10.156, 4.509, 22.427], [9.41, 5.931, 20.019], [5.714, 2.589, 18.706], [2.683, 4.606, 18.479], [8.736, 6.305, 17.563], [9.92, 10.456, 17.75], [5.16, 7.372, 20.16], [0.386, 2.878, 21.43], [5.49, 6.349, 23.678], [9.364, 8.114, 21.017], [5.77, 2.863, 21.924], [4.903, 4.378, 15.056], [3.802, 9.941, 23.637], [7.53, 0.432, 20.216], [10.512, 6.465, 21.827], [7.828, 8.127, 22.462], [4.363, 3.108, 20.316], [6.43, 2.306, 16.654], [10.449, 8.256, 18.049], [6.874, 5.351, 24.652], [4.45, 3.965, 17.626], [0.594, 8.05, 22.932], [5.722, 10.392, 23.618], [2.021, 8.319, 18.853], [7.052, 8.959, 20.553], [7.636, 3.216, 22.719], [6.36, 6.694, 21.784], [7.022, 4.178, 18.531], [3.952, 5.747, 19.882], [2.214, 3.012, 22.553], [9.521, 10.533, 19.771], [2.966, 1.084, 22.381], [6.288, 8.42, 23.789], [4.021, 8.154, 21.498], [8.543, 7.757, 19.04], [1.883, 2.687, 18.075], [6.607, 0.805, 22.001], [4.848, 4.636, 22.655], [6.56, 7.33, 18.554], [3.735, 7.081, 24.18], [3.104, 4.632, 21.594], [10.322, 4.348, 17.467], [0.187, 6.321, 16.96], [8.77, 9.807, 23.08], [10.114, 1.341, 22.524], [8.227, 9.396, 17.704], [9.127, 2.936, 24.758], [9.548, 2.895, 20.011], [2.063, 6.175, 22.146], [4.682, 1.827, 23.205], [8.948, 4.337, 18.914], [4.133, 1.302, 17.652], [8.404, 1.465, 23.639], [1.721, 6.398, 18.379], [10.513, 9.818, 21.764], [8.528, 4.592, 23.854], [4.767, 0.783, 15.045], [1.436, 1.277, 20.671], [4.035, 8.553, 18.66], [2.685, 8.208, 22.936], [1.681, 10.139, 22.685], [2.767, 1.112, 19.182], [0.88, 2.973, 16.309], [8.275, 4.84, 13.563], [4.708, 6.786, 11.19], [8.186, 3.873, 15.683], [6.486, 0.46, 13.36], [10.214, 0.762, 13.666], [10.138, 6.417, 14.955], [2.325, 4.884, 13.055], [8.243, 1.277, 14.914], [4.636, 7.346, 13.471], [1.941, 4.844, 16.432], [3.202, 5.997, 14.79], [2.841, 8.68, 11.389], [3.292, 5.717, 9.668], [1.664, 10.24, 18.121], [2.658, 10.45, 15.722], [6.435, 5.483, 16.715], [0.467, 0.906, 16.071], [0.19, 3.397, 14.131], [5.914, 9.385, 17.169], [10.013, 9.145, 14.573]]}, "notes_on_the_results": {"known_limit": "Where our DFT code holds a lanthanide's 4f shell in the core, it uses pslibrary's PAW files with an added f projector. That projector was set by agreement with VASP, so a repeat in VASP isn't wholly independent. "}, "run_times": ["melt and quench of 2 cells with the learned potential PET-MAD, 64 runs (164 atoms): 1,977 to 4,476 s each on 4 vCPUs (AMD EPYC, Intel Xeon).", "r²SCAN relaxation in our DFT code, 128 runs (164 atoms): 141 to 1,120 s each on 16 vCPUs (AMD EPYC, Intel Xeon).", "HSE06 single point in our DFT code, 4 runs (164 atoms): 504 to 854 s each on 16 vCPUs (AMD EPYC, Intel Xeon)."]}